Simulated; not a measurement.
{"formula": "LiCrSi2O6", "space_group": "P2_1/c", "property": "relaxed structure and formation energy", "method": {"name": "r²SCAN+U (U = 1 eV on Cr)", "program": "dft", "known_error": "On oxides and halides with a U in our tests, it missed measured formation enthalpies by 0.03 eV per atom and volumes by 1% on average. Its competing phases and elements may have used any of our builds. Put on one zero, their energies agreed within 0.13 meV per atom in nine of ten, but about one magnetic run in fifty ended in another state."}, "notes": ["A learned potential took the relaxation's first steps, and DFT finished it. No distortion of lower symmetry was looked for, except any that an order of spins or orbitals brings, so the crystal may be unstable against one.", "The hull is built from a list of measured and predicted phases of these elements, in the same method. Most of those were relaxed by a learned potential and then loosely by DFT, which in a few left the potential's cell as it was.", "The energies of the metals with a U, and of O₂, F₂ and Cl₂, each have a shift that is fitted to measured formation enthalpies.", "A label such as Si1 counts that element's sites, in the structure's order.", "The formation energy is relative to bcc Li, Cr's fitted energy, diamond Si and O₂'s fitted energy.", "In our tests on oxides, the gap in r²SCAN with a U missed measured ones by 0.5 eV on average, and was about as often too wide as too narrow.", "r²SCAN+U can choose the wrong magnetic order, or give one to a crystal that really has none."], "structure": {"cell": {"a": 9.194, "b": 8.604, "c": 5.235, "beta": 102.49}, "sites": [["Li", "4e", 0.2497, 0.008, 0.0176], ["Cr", "4e", 0.2502, 0.6574, 0.0193], ["Si", "4e", 0.05, 0.159, 0.2723], ["Si", "4e", 0.4484, 0.1598, 0.6954], ["O", "4e", 0.1099, 0.2298, 0.0246], ["O", "4e", 0.1177, 0.5119, 0.8083], ["O", "4e", 0.133, 0.6663, 0.2991], ["O", "4e", 0.368, 0.6651, 0.7376], ["O", "4e", 0.3741, 0.5039, 0.2342], ["O", "4e", 0.394, 0.217, 0.3931]], "relaxed_in": "r²SCAN+U (U = 1 eV on Cr)", "before_relaxation": {"source": "a calculated one from the Materials Project", "space_group": "P2_1/c", "cell": {"a": 9.313, "b": 8.738, "c": 5.332, "beta": 102.2}, "sites": [["Li", "4e", 0.2479, 0.0082, 0.0103], ["Cr", "4e", 0.2503, 0.6563, 0.0136], ["Si", "4e", 0.0494, 0.1599, 0.2759], ["Si", "4e", 0.4506, 0.1596, 0.7038], ["O", "4e", 0.1084, 0.2325, 0.0301], ["O", "4e", 0.1177, 0.5096, 0.8049], ["O", "4e", 0.1333, 0.6664, 0.2947], ["O", "4e", 0.3662, 0.6644, 0.7297], ["O", "4e", 0.3768, 0.5052, 0.2287], ["O", "4e", 0.3953, 0.2277, 0.4122]]}}, "values": {"formation_energy_eV_per_atom": -2.851, "energy_above_hull_meV_per_atom": 0, "band_gap_eV": 3.71, "gap_is_direct": true, "least_direct_gap_eV": 3.71, "density_g_per_cm3": 3.47, "volume_Å3_per_atom": 10.11, "magnetic_order": "antiferromagnetic", "kind_of_order_is_decided_in_this_method": true, "net_moment_μB_per_formula_unit": 0.0, "dimensions_of_bonding": 3, "is_polar": false, "nearest_neighbours_Å": {"Si–O": 1.59, "Cr–O": 1.92, "Li–O": 2.04}, "neighbours": {"Li": "7 O (5 at 2.04 to 2.31 and 2 at 2.78 to 2.86 Å) [3 more O at 3.42 to 3.46 Å]", "Cr": "6 O at 1.92 to 2.07 Å [CrO₆ octahedron, angles 82 to 96°]", "Si1 and Si2": "4 O at 1.59 to 1.65 Å [SiO₄ tetrahedron, angles 104 to 116°]", "O1": "2 Si at 1.63 Å (139° apart) and 1 Li at 2.31 Å", "O2 and O5": "1 Si at 1.59 to 1.60 Å, 1 Cr at 1.92 to 1.94 Å and 1 Li at 2.06 to 2.15 Å", "O3 and O4": "1 Si at 1.64 to 1.65 Å, 2 Cr at 2.00 to 2.07 Å and 1 Li at 2.04 to 2.05 Å", "O6": "2 Si at 1.63 Å (138° apart) and 2 Li at 2.78 and 2.86 Å"}, "shortest_distances_of_other_pairs_Å": {"Li–Si": 2.81, "Li–Cr": 2.97, "Si–Si": 3.04, "Cr–Cr": 3.06, "Cr–Si": 3.18}, "lowest_mixture_of_other_formulas": [{"formula": "Li2Si2O5", "space_group": "Ccc2", "share_of_atoms": 0.45, "formation_energy_eV_per_atom": -2.916, "structure_is_from": "the Materials Project"}, {"formula": "SiO2", "space_group": "P3_221", "share_of_atoms": 0.3, "formation_energy_eV_per_atom": -3.12, "structure_is_from": "the Materials Project"}, {"formula": "Cr2O3", "space_group": "R-3c", "share_of_atoms": 0.25, "formation_energy_eV_per_atom": -2.375, "structure_is_from": "the Materials Project"}], "energy_above_that_mixture_meV_per_atom": -10}, "measured": ["The measured magnetic order is antiferromagnetic, slightly canted, from the magnetic susceptibility, on a single crystal, at low temperature (Jodlauk et al., arXiv:0709.1125, 2007).", "The measured ordered moment of its Cr atoms is 2.06 μB, by neutron diffraction (quoted by Janson et al., arXiv:1402.5054, 2014).", "The measured Néel temperature is about 11 K, from the magnetic susceptibility, on a single crystal (Jodlauk et al., arXiv:0709.1125, 2007).", "A real order can be non-collinear, or repeat over a longer distance than any of the few arrangements that are calculated.", "An ordered moment that is measured by neutrons includes the orbital part, and in an antiferromagnet is lowered by zero-point fluctuations of the spins, while a calculated one is the spin within a sphere.", "Measured on LiCrSi2O6 (C2/c): volume 10.15 Å³/atom (335 K, diffraction)."], "notes_on_the_results": {"notes": ["Through its 7 O, Li shares edges with 3 Cr and 3 Si, and corners with 2 Li and 4 Si. Through its 6 O, Cr shares edges with 3 Li and 2 Cr, and corners with 6 Si. Through its 4 O, Si1 shares an edge with 1 Li, and corners with 2 Li, 3 Cr and 2 Si (Si–O–Si 139°). Through its 4 O, Si2 shares edges with 2 Li, and corners with 2 Li, 3 Cr and 2 Si (Si–O–Si 138°).", "Another structure of this formula, in space group C2/c, lies 1 meV per atom above the crystal, which counts as a tie, and has nearly the same volume.", "The relaxed crystal is itself among the listed phases, one from the Materials Project, and the Materials Project or the COD lists a sample in its space group.", "Occupations of the d shells' natural orbitals, out of 1 for each spin, with U = 1 eV on Cr: Cr, majority 0.98 × 3, 0.29, 0.28 and minority 0.23, 0.22, 0.09, 0.08 × 2.", "The band gap is direct, at a point near k = (0.45, 0, −0.43). Here k is in the reciprocal axes of the conventional cell."]}, "run_times": {"relaxation_and_ground_state": ["The learned potential PET-OMat, first guess at the structure, which DFT may not use (40 atoms): 8 s on 4 vCPUs (Intel Xeon).", "r²SCAN+U single point, 19 runs (spin-polarised): from 11 s (40 atoms, 24 k-points, light settings) to 87 s (40 atoms, 112 k-points) on 16 vCPUs (AMD EPYC), summing to 7.0 min.", "r²SCAN+U relaxation, 2 runs (40 atoms, 24 k-points, spin-polarised): 27 s (7 steps) and 32 s (5 steps) on 16 vCPUs (AMD EPYC).", "r²SCAN+U single point (40 atoms, 24 k-points, light settings): 50 s on 4 vCPUs (AMD EPYC).", "r²SCAN+U single point with band energies, 3 runs (40 atoms, 112 k-points, spin-polarised): from 74 s (bands at 60 k-points) to 78 s (bands at 36 k-points) on 16 vCPUs (AMD EPYC), summing to 3.8 min.", "Together these used 3.2 vCPU-hours."]}}